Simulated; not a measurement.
{"what": "The passage of one Zr atom through monolayer h-BN with a four-atom hole (one N and its three neighbours).", "series": ["Metals through monolayer h-BN with a four-atom hole (one N and its three neighbours) (the metal changes)", "Zr through openings in monolayer h-BN (the opening changes)"], "method": "Plane-wave PAW DFT in our DFT code, with a smooth cutoff about 510 eV, Gaussian smearing of 0.01 eV, a dipole correction and a search for lower electronic states at each minimum and top. Structures, and every value that names no other method, are from r²SCAN+rVV10 on Γ alone, at its own lattice constant. The values of HSE06+rVV10, rev-vdW-DF2, RPBE are single points at those structures, and not their own minima or saddles. HSE06's rVV10 has our DFT code's own fitted damping. RPBE has no dispersion. The periodic cell is neutral, with one guest, and the sheet free-standing, with no substrate, metal film or field. Energies are static, with no zero-point or thermal terms, and with collinear spin and no spin–orbit coupling.", "search": "The learned potential PET-MAD-S 1.6 proposed the structures: it dropped the atom on up to ten spots of each face (or of one, where they're alike) and put it at 16 random places in the sheet, all within 3.1 Å of the defect's middle. The minima and tops given here were then relaxed in r²SCAN+rVV10, with every atom free and the cell fixed, the tops by a climbing elastic band. The atom was also dropped into the widest channel in r²SCAN+rVV10 itself. The path is the lowest over all those hops, which may be joined through copies by symmetry. Hops that looked far lower than the highest weren't climbed. No path was tried on which the atom stays behind in place of one of the sheet's, so a lower route may exist.", "lab_check": "The barriers are unchecked, as we found no measured one for a metal's passage through a known opening. Against related measurements, mostly on supported sheets or bulk crystals, r²SCAN+rVV10 missed two of our marks. Taking a top under the free atom's energy plus 0.3 eV as passable, it gave 4 of 5 reported outcomes (3 of them inferred with DFT's help), but not the only one that was blocked, Au at bilayer silica. For K on graphene it gave a binding 46% (0.46 eV) stronger, and a height just over 7% lower, than those on graphite, against marks of 25% and 7%. It met our marks on 6 bond lengths in graphene's holes (1.2% off on average; 4 are EXAFS fits of N-doped carbon powders) and on adatoms' sites and magnetism (5 of 6 right, but not Co's site).", "known_errors": "The search can miss a lower path or minimum. A second one, with other random starts and twice the effort, moved 5 of 58 random cases' barriers by over 0.1 eV: one down by 0.4 eV (53%), and four up by 8 to 14%. Another learned potential led DFT to a barrier over 0.1 eV lower in 2 of 27 (by 4 to 5%), and to such a deeper minimum in 1 of 28 (by 7% of its binding). Cells about twice as large moved 10 barriers by 0.05 eV on average (1.5% of their mean, but 45% of the smallest), and their binding energies by up to 7%, though the cases that depend most on the k-mesh weren't among them. In 4 cases VASP, on the same structures, differed by up to 0.02 eV in the barrier (at most 8%) and up to 0.13 eV in the binding energy (29% of that one).", "definitions": "A minimum counts if the guest has pulled none of the sheet's atoms from its place and lies within 3.9 Å of the defect's axis, or else only where no other was found. A landing is the lowest such one that an atom dropped from that side relaxed into, which can lie within the sheet, or at which the proposed paths stopped at over 0.5 Å from the middle on that side, if the way from there has the same top. A barrier is the path's top over that landing, so it leaves out the energy to get away again afterwards. The binding energy is the free atom's and the empty sheet's, less that of the deepest minimum that counts, which needn't lie on the path. A height is over the sheet's middle plane, as that lies about the atom. The solid metal is hcp Zr.", "empty_sheet": {"cell": "B33N35", "unstrained_lattice_constant_A": 2.499, "faces_are_alike": true, "widest_straight_channel_radius_to_the_nuclei_A": 2.3, "buckling_A": 0.0, "cell_moment_muB": {"r²SCAN+rVV10": 0.0, "HSE06+rVV10": 0.0, "rev-vdW-DF2": 0.0, "RPBE": 0.0}, "highest_filled_and_lowest_empty_level_from_the_upper_vacuum_eV": {"r²SCAN+rVV10": [-5.93, -3.62], "HSE06+rVV10": [-6.51, -3.04]}, "about": "This is the lowest form that was found from starts near the plain cut. One whose atoms have hopped to other sites could be lower.", "largest_move_as_the_opening_relaxed_A": 0.48}, "free_atom_moment_muB": {"r²SCAN+rVV10": 4.0, "HSE06+rVV10": 4.0, "rev-vdW-DF2": 2.0, "RPBE": 2.0}, "outcome": "From above the atom relaxes as far as it does from below, so no barrier was found on the way in. What holds it back is the depth of its minimum. In r²SCAN+rVV10 the opening holds the atom 13.2 eV more tightly than the perfect sheet does, so getting away costs more than passing.", "energies": {"barrier_from_above_eV": {"r²SCAN+rVV10": 0.0}, "binding_energy_eV": {"r²SCAN+rVV10": 14.25, "HSE06+rVV10": 14.39, "rev-vdW-DF2": 13.41, "RPBE": 12.32}, "deepest_minimum_over_the_solid_metal_eV": {"r²SCAN+rVV10": -8.29}, "deepest_minimum_over_an_adatom_on_the_perfect_sheet_eV": {"r²SCAN+rVV10": -13.24, "HSE06+rVV10": -13.28, "rev-vdW-DF2": -12.33, "RPBE": -11.85}}, "agreement": {"binding_energy": "The 4 functionals span 2.07 eV (15% of r²SCAN+rVV10's value), and agree on the sign."}, "landing_from_above": {"height_A": -0.01, "nearest_neighbours_A": {"N": [2.09, 2.11, 2.34, 2.47], "B": [2.55]}, "guest_hirshfeld_moment_muB": 0.02, "guest_bader_charge_e": 2.45, "largest_move_of_a_sheet_atom_A": 0.61, "cell_moment_muB": {"r²SCAN+rVV10": 2.0, "HSE06+rVV10": 2.0, "rev-vdW-DF2": 2.0, "RPBE": 2.0}, "highest_filled_and_lowest_empty_level_from_the_upper_vacuum_eV": {"r²SCAN+rVV10": [-5.84, -5.32], "HSE06+rVV10": [-6.38, -5.21]}}, "structures": {"about": "Cartesian positions in Å, from r²SCAN+rVV10, of the guest and of 24 of the sheet's atoms about its way.", "cell": [[14.996, 0.0, 0.0], [-7.498, 12.987, 0.0], [0.0, 0.0, 14.0]], "empty": ["B -2.51 2.80 0.00", "N -1.40 1.83 0.00", "N -2.48 4.26 0.00", "B 1.17 -3.57 0.00", "N 0.89 -2.13 0.00", "N 2.29 0.29 0.00", "B 0.00 2.41 0.00", "N 1.40 1.83 0.00", "B -1.22 4.93 0.00", "N 0.00 4.07 0.00", "B 2.09 -1.20 0.00", "N 3.52 -2.03 0.00", "B 3.68 0.77 0.00", "B 2.51 2.80 0.00", "N 3.78 2.18 0.00", "N 2.48 4.26 0.00", "N -3.52 -2.03 0.00", "B -3.68 0.77 0.00", "N -2.29 0.29 0.00", "N -3.78 2.18 0.00", "B -1.17 -3.57 0.00", "N 0.00 -4.37 0.00", "B -2.09 -1.20 0.00", "N -0.89 -2.12 0.00"], "landing_from_above": ["Zr -0.05 0.47 -0.02", "B -2.44 2.87 0.27", "N -1.15 2.21 0.33", "N -2.48 4.33 0.26", "B 1.21 -3.60 0.15", "N 1.19 -2.15 0.23", "N 2.37 -0.03 0.07", "B 0.00 3.01 0.06", "N 1.13 2.20 -0.25", "B -1.26 5.10 0.18", "N 0.00 4.43 0.07", "B 2.45 -1.44 0.15", "N 3.72 -2.17 0.14", "B 3.64 0.70 -0.03", "B 2.43 2.86 -0.20", "N 3.69 2.14 -0.14", "N 2.48 4.32 -0.17", "N -3.72 -2.17 -0.22", "B -3.61 0.69 0.00", "N -2.34 -0.02 -0.12", "N -3.69 2.14 0.16", "B -1.22 -3.63 -0.21", "N 0.00 -4.36 0.01", "B -2.44 -1.43 -0.25", "N -1.26 -2.23 -0.46"]}, "run_times": ["relaxation with r²SCAN+rVV10 in our DFT code (2 atoms): 4 s on 8 vCPUs (AMD EPYC).", "starting structures, relaxed by the learned potential PET-MAD-S 1.6 (68 atoms): 63 s on 4 vCPUs (AMD EPYC).", "r²SCAN+rVV10 relaxations in our DFT code, with searches for lower electronic states, 22 runs (68 to 69 atoms): 26 to 330 s each on 16 vCPUs (AMD EPYC).", "a search for resting places and paths, by the learned potential PET-MAD-S 1.6 (69 atoms): 118 s on 8 vCPUs (Intel Xeon).", "single points in our DFT code, with searches for lower electronic states, by r²SCAN+rVV10, rev-vdW-DF2, RPBE, 3 runs (1 to 69 atoms): 54 to 148 s each on 16 vCPUs (AMD EPYC).", "HSE06+rVV10 single point in our DFT code, started from r²SCAN+rVV10's, with searches for lower electronic states, 3 runs (1 to 69 atoms): 16 to 29 s each on one H200.", "r²SCAN+rVV10 single points of the free atom in our DFT code, from 2 starts of its spin, with searches for lower electronic states (1 atoms): 140 s on 8 vCPUs (AMD EPYC).", "rev-vdW-DF2 single points of the free atom in our DFT code, from 2 starts of its spin, with searches for lower electronic states (1 atoms): 121 s on 8 vCPUs (AMD EPYC).", "RPBE single points of the free atom in our DFT code, from 2 starts of its spin, with searches for lower electronic states (1 atoms): 100 s on 8 vCPUs (AMD EPYC).", "HSE06+rVV10 single points of the free atom in our DFT code, from 2 starts of its spin, with searches for lower electronic states (1 atoms): 246 s on 8 vCPUs (AMD EPYC).", "r²SCAN+rVV10 relaxation of the solid metal in our DFT code (2 atoms): 12 s on 8 vCPUs (AMD EPYC)."]}